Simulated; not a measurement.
{"formula": "Ag3BiS3", "space_group": "R3c", "property": "band gap under pressure", "method": {"name": "r²SCAN, from cells of slightly less and more volume with the shape and atoms relaxed, at 0 K", "program": "dft", "known_error": "In our tests of r²SCAN on nine mostly stiff crystals without moments, the gap's dE/d ln V was on average 1.0 eV from the measured one and its dE/dP 7 meV per GPa, though a soft crystal's error per GPa can be many times that."}, "notes": ["The slopes leave out spin–orbit coupling, which can change them.", "The remaining notes are on the crystal's structure and ground state.", "r²SCAN puts Cu's and Ag's filled d levels too high, so such a compound's gap is typically 0.6 to 1.1 eV too narrow, and can close.", "With spin–orbit coupling a gap in r²SCAN is usually too narrow, so it needn't be nearer the real one than the gap without."], "values": {"gap_slope_with_pressure_meV_per_GPa": -106, "gap_slope_with_log_volume_eV": 3.22, "least_direct_gap_slope_with_log_volume_eV": 2.47, "hydrostatic_bulk_modulus_GPa": 30.4}, "structure": {"cell": {"a": 11.275, "c": 8.705}, "sites": [["Ag", "18b", 0.0344, 0.3006, 0], ["Bi", "6a", 0, 0, 0.3194], ["S", "18b", 0.2132, 0.4414, 0.3288]], "relaxed_in": "r²SCAN", "starting_structure": "a guess, made by putting other elements into another crystal's structure, and relaxing or resizing it with learned potentials"}, "ground_state": {"method": "r²SCAN", "program": "dft", "energy_above_hull_meV_per_atom": 16, "band_gap_eV": 1.12, "band_gap_with_spin_orbit_eV": 0.79, "magnetic_order": "none"}, "notes_on_the_results": {"notes": ["With 2% less and more volume (steps of 0.02 in ln V), and the shape and atoms relaxed, the pressure changes by +0.65 and −0.57 GPa, which is a bulk modulus of 30.4 GPa. Each 1% of volume changes a by 0.13% and c by 0.74%.", "The r²SCAN gap changes by −65 meV when squeezed and by +63 meV when stretched, so dE/d ln V is 3.22 eV and dE/dP is −105.7 meV per GPa.", "The least direct gap changes by −50 meV when squeezed and by +49 meV when stretched, so its dE/d ln V is 2.47 eV and its dE/dP is −81.1 meV per GPa.", "The remaining notes are on the crystal's structure and ground state.", "Another structure of this formula, one built by analogy with a form of Ag₃SbS₃, in space group P2_1/c, lies 11 meV per atom below the crystal."]}, "run_times": {"this_property": ["r²SCAN relaxation in a fixed cell, 7 runs (14 atoms, 175 k-points): from 11 s (1 step) to 33 s (6 steps) on 16 vCPUs (AMD EPYC), summing to 2.2 min.", "r²SCAN single point with band energies, 3 runs (14 atoms, 28 k-points, bands at 15 k-points): 14 to 17 s each on 4 vCPUs (AMD EPYC), summing to 47 s.", "Together these used 39 vCPU-minutes."]}}